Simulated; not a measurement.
{"subject": "Diffusion of one Ir adatom at a B step (with a triangular microfacet), with Ni in every second site of its edge, of Ir(111)", "series": ["Ir adatoms at a B step (with a triangular microfacet) of Ir(111), with a solute in its edge, in which the solute changes"], "substrate": "The cell has Ir₉₄Ni₂ and one adatom, in 10.83 × 12.70 Å at 90°, and is 24.9 Å high. It was cut from the fcc crystal (a = 3.830 Å in PBEsol), with close-packed rows along x, and its lowest 48 atoms are held. The slab is the vicinal (3 3 2) face, whose straight steps have no kinks and lie only five or six rows apart. The added element's arrangement is a chosen model, and wasn't compared with others, such as mixed, clustered or misfitted ones. The clean slab was relaxed in each semilocal method, also from one random shake, which found nothing lower by over 0.02 eV. No other reconstruction was tried, whatever the real face does.", "method": {"PBEsol": "Plane-wave PAW in the DFT code, with a cutoff of 420 eV (the middle of a smooth one), 3 × 3 k-points centred on Γ, Gaussian smearing of 0.15 eV extrapolated to zero, and a dipole correction. Spin is collinear, with a free moment. Each site and saddle is converged to 0.03 eV/Å on DFT's own forces, and each saddle's DFT curvature along its path is negative or nearly zero, unless a doubt says otherwise. Forces had an SCF tolerance of 1e-6 eV an atom, which is looser than the default. Each energy had the default, and the program's search for lower electronic states. In a magnetic slab that search keeps the order of the slab's moments.", "r²SCAN+rVV10": "Converged in the same way at its own lattice constant (+0.1%), with a cutoff of 570 eV. Its points began at PBEsol's, and it had no search of its own for other sites or paths.", "RPBE": "Converged in the same way at its own lattice constant (+1.5%), with a cutoff of 420 eV. Its points began at PBEsol's, and it had no search of its own for other sites or paths.", "search": "The learned potential PET-OMat-S v1.0.0 and then PET-OMAD-S v1.0.0, corrected to this case's 59 PBEsol points, proposed the structures. From 22 unlike places it found 10 sites and traced 11 paths between sites, and 6 exchanges with one surface atom, of which DFT followed the lowest if it came within about 0.6 eV of the hops. Every energy here is DFT's, but which sites a saddle joins, and the stability of each point in other directions, rest on that corrected potential.", "left_out": "The energies have no zero-point or thermal part, and no spin–orbit coupling. The cell is neutral, and the surface has no defects but those named."}, "known_errors": ["Against 5 measured barriers along steps, r²SCAN+rVV10's median error is 35% (0.27 eV), and against 10 measured Ehrlich–Schwoebel barriers it is 0.15 eV (120% of their mean size), with 0.68 eV the worst. PBEsol's are 39% and 136%, and RPBE's 30% and 98%. Always guessing the median measured value would err by 18% and 0.05 eV (44%), so both miss our marks. It was noticed afterwards that one measured descent probably counts from a trap at the step's brink. Counted so, r²SCAN+rVV10's median error falls to 0.10 eV (85%), which still misses. Real steps have kinks, at which descent can be easier. On flat faces, mostly of metals, r²SCAN+rVV10's barriers have a median error of 26% against 87 measurements, which misses our mark of 20%.", "Against 26 measured adsorption energies of metal atoms, nearly all on metals, r²SCAN+rVV10's median error is 26% (0.53 eV; always guessing the measured median gives 15%), and it binds too strongly in 21. That misses our mark of 10%.", "A harder search from other starts, begun on another potential, was made for 7 random cases of this sort (1 slower one had not ended, and may do worse). It changed none of 27 barriers by over 0.03 eV, and 1 more had a value in only one of the searches. Rearranged structures are only met by chance, and it met one over 0.1 eV below the usual search's lowest in none of those cases.", "In 4 random cases at steps, one more layer with a finer k-mesh and more vacuum changed barriers by a mean of 0.02 eV (4% of their mean size) and at most 0.05 eV, and adsorption energies by a mean of 0.01 eV (1% or less of their mean size) and at most 0.01 eV. It changed one case's Ehrlich–Schwoebel barriers by more, from +0.09 to -0.06 eV by a hop, and from -0.07 to -0.16 by exchange. Wider terraces weren't tried. "], "meanings": "An adsorption energy is from the clean slab and the free atom, and is negative where the atom binds. The terrace's hop runs along the step, between the first and second rows behind the edge's own. A barrier for descending counts from the lowest site at the brink, or from the terrace's if the brink has none. An Ehrlich–Schwoebel barrier is the descent's saddle less that of the terrace's hop. In an exchange the adatom takes the place of an atom of the edge, and pushes it out to the step's foot. Exchange on the terrace and along the foot isn't covered, though on some (100) faces it is the terrace's easier move.", "doubts": ["Some of these results are doubtful; see the notes after them."], "energies_eV": {"barrier for hopping on the terrace": {"PBEsol": 0.412, "r²SCAN+rVV10": 0.378, "RPBE": 0.399}, "barrier for hopping along the step's foot": {"PBEsol": 0.913, "r²SCAN+rVV10": 0.871, "RPBE": 0.861}, "barrier for descending by a hop": {"PBEsol": 0.985, "r²SCAN+rVV10": 0.871, "RPBE": 0.907}, "Ehrlich–Schwoebel barrier, by a hop": {"PBEsol": 0.28, "r²SCAN+rVV10": 0.277, "RPBE": 0.235}, "barrier for descending by exchange": {"PBEsol": 0.554, "r²SCAN+rVV10": 0.507, "RPBE": 0.483}, "Ehrlich–Schwoebel barrier, by exchange": {"PBEsol": -0.151, "r²SCAN+rVV10": -0.087, "RPBE": -0.189}, "energy at the step's foot, from the terrace": {"PBEsol": -1.045, "r²SCAN+rVV10": -0.964, "RPBE": -0.757}, "adsorption energy at the step's foot": {"PBEsol": -7.206, "r²SCAN+rVV10": -6.44, "RPBE": -5.543}, "adsorption energy in the rearranged structure": {"PBEsol": -8.042}}, "agreement_between_methods": ["The barrier for hopping along the step's foot spans 0.052 eV among these 3 methods, or 6% of their mean size.", "The adsorption energy at the step's foot spans 1.663 eV among these 3 methods, or 26% of their mean size.", "Of descent by a hop and descent by exchange, descent by exchange is lower in PBEsol, r²SCAN+rVV10 and RPBE.", "They agree on the sign of each energy that more than one of them gives."], "rates_per_second": {"about": "At 25, 100, 250 and 400 °C, for crossing one copy of that saddle from the site that its barrier counts from, by transition-state theory with no tunnelling or recrossing. Every method takes PBEsol's prefactors, which treat the adatom alone, on a held slab, as a quantum harmonic oscillator. The prefactors haven't been checked against measurements, and an error of 0.1 eV in a barrier changes a rate 49-fold at 25 °C and 5.6-fold at 400 °C.", "hopping on the terrace": {"prefactor": "2.7e12, 2.7e12, 2.7e12, 2.7e12 (from vibrations of 2.9, 3.0 and 4.8 THz at the site, and 3.1 and 5.0 THz across the saddle)", "PBEsol": "2.9e5, 7.3e6, 2.9e8, 2.2e9", "r²SCAN+rVV10": "1.1e6, 2.1e7, 6.1e8, 3.9e9", "RPBE": "4.8e5, 1.1e7, 3.8e8, 2.7e9", "fastest_over_slowest": "3.8, 2.9, 2.1, 1.8"}, "hopping along the step's foot": {"prefactor": "1.5e12, 1.5e12, 1.5e12, 1.5e12 (from vibrations of 1.8, 3.0 and 4.7 THz at the site, and 4.1 and 4.3 THz across the saddle)", "PBEsol": "5.6e-4, 7.0e-1, 2.4e3, 2.2e5", "r²SCAN+rVV10": "2.9e-3, 2.6e0, 6.1e3, 4.5e5", "RPBE": "4.2e-3, 3.5e0, 7.7e3, 5.4e5", "fastest_over_slowest": "7.6, 5, 3.2, 2.5"}, "descending by a hop": {"prefactor": "1.9e12, 1.9e12, 1.9e12, 1.9e12 (from vibrations of 2.4, 2.8 and 5.2 THz at the site, and 3.6 and 5.0 THz across the saddle)", "PBEsol": "4.2e-5, 9.3e-2, 6.1e2, 7.9e4", "r²SCAN+rVV10": "3.5e-3, 3.2e0, 7.6e3, 5.6e5", "RPBE": "8.7e-4, 1.1e0, 3.4e3, 3.0e5", "fastest_over_slowest": "85, 35, 13, 7.1"}, "descending by exchange": {"prefactor": "2.7e12, 2.7e12, 2.7e12, 2.7e12 (assumed to be that for hopping on the terrace, so these rates may be tenfold off or more)", "PBEsol": "1.2e3, 8.8e4, 1.2e7, 1.9e8", "r²SCAN+rVV10": "7.2e3, 3.8e5, 3.5e7, 4.2e8", "RPBE": "1.8e4, 8.0e5, 5.9e7, 6.4e8", "fastest_over_slowest": "16, 9.1, 4.8, 3.4"}}, "sites_and_saddles_in_PBEsol": {"terrace site": {"nearest_neighbours_A": "2 Ir at 2.42, 1 Ir at 2.43", "distance_beyond_the_edge's_row_A": -3.72, "height_over_the_edge's_row_A": 1.84, "most_displaced_atom_of_the_slab": "Ir, by 0.23 Å", "adatom's_Bader_charge_e": -0.07, "adatom's_Hirshfeld_moment_muB": 0.0, "change_in_the_work_function_eV": -0.34, "atoms_around_the_adatom_A": "Ir 0.00 0.00 0.00; Ir 0.01 1.98 -1.39; Ir -1.48 -0.59 -1.83; Ir 1.50 -0.58 -1.83; Ir -2.71 1.79 -1.49; Ir 2.74 1.79 -1.50; Ir 0.01 -2.83 -2.29; Ir 0.01 0.63 -3.85"}, "saddle on the terrace": {"energy_over_the_terrace_site_eV": 0.412, "nearest_neighbours_A": "2 Ir at 2.39", "distance_beyond_the_edge's_row_A": -3.32, "height_over_the_edge's_row_A": 1.96, "most_displaced_atom_of_the_slab": "Ir, by 0.18 Å", "adatom's_Bader_charge_e": -0.07, "adatom's_Hirshfeld_moment_muB": 0.0, "change_in_the_work_function_eV": -0.34, "adatom's_rough_share_of_the_motion_along_the_path": 0.93, "atoms_around_the_adatom_A": "Ir 0.00 0.00 0.00; Ir -0.75 1.56 -1.64; Ir 0.76 -0.97 -2.05; Ir 2.00 1.38 -1.64; Ir -2.02 -0.86 -2.02; Ir 0.71 3.66 -1.34; Ir -3.42 1.42 -1.69; Ir 3.42 -0.87 -2.06; Ir -0.69 -3.20 -2.48; Ir -0.69 0.25 -4.07"}, "site at the brink": {"energy_over_the_terrace_site_eV": -0.293, "nearest_neighbours_A": "2 Ir at 2.45, 1 Ir at 2.46", "distance_beyond_the_edge's_row_A": -1.48, "height_over_the_edge's_row_A": 1.95, "most_displaced_atom_of_the_slab": "Ir, by 0.11 Å", "adatom's_Bader_charge_e": -0.1, "adatom's_Hirshfeld_moment_muB": 0.0, "change_in_the_work_function_eV": -0.37, "atoms_around_the_adatom_A": "Ir 0.00 0.00 0.00; Ir 1.44 -0.44 -1.93; Ir -1.44 -0.44 -1.93; Ir 0.00 1.83 -1.65; Ir 0.00 -2.71 -2.38; Ni 2.75 1.80 -1.71; Ni -2.75 1.80 -1.71; Ir 0.00 0.79 -4.00"}, "saddle of the descent by a hop": {"energy_over_the_terrace_site_eV": 0.692, "nearest_neighbours_A": "1 Ni at 2.26, 1 Ir at 2.28", "distance_beyond_the_edge's_row_A": 0.95, "height_over_the_edge's_row_A": 1.26, "most_displaced_atom_of_the_slab": "Ni, by 0.29 Å", "adatom's_Bader_charge_e": -0.14, "adatom's_Hirshfeld_moment_muB": 0.55, "cell's_moment_muB": 1.03, "change_in_the_work_function_eV": -0.15, "adatom's_rough_share_of_the_motion_along_the_path": 0.94, "atoms_around_the_adatom_A": "Ir 0.00 0.00 0.00; Ni 1.60 -0.72 -1.43; Ir -1.67 -0.70 -1.39; Ir -0.02 0.60 -3.19; Ir -0.03 -2.88 -1.72; Ir 2.69 0.62 -3.25; Ir -2.77 0.63 -3.23"}, "saddle of the descent by exchange": {"energy_over_the_terrace_site_eV": 0.261, "nearest_neighbours_A": "1 Ir at 2.38, 1 Ir at 2.41", "distance_beyond_the_edge's_row_A": -0.9, "height_over_the_edge's_row_A": 2.0, "most_displaced_atom_of_the_slab": "Ir, by 0.09 Å", "adatom's_Bader_charge_e": -0.14, "adatom's_Hirshfeld_moment_muB": 0.0, "change_in_the_work_function_eV": -0.33, "adatom's_rough_share_of_the_motion_along_the_path": 0.93, "atoms_around_the_adatom_A": "Ir 0.00 0.00 0.00; Ir 0.80 1.30 -1.82; Ir -0.62 -1.02 -2.10; Ni -1.89 1.21 -1.79; Ir 2.12 -0.96 -2.12; Ir -3.30 -0.97 -2.15; Ni 3.52 1.23 -1.87; Ir 0.79 -3.25 -2.53"}, "site at the step's foot": {"energy_over_the_terrace_site_eV": -1.045, "nearest_neighbours_A": "1 Ir at 2.50, 1 Ir at 2.51, 1 Ir at 2.53, 1 Ir at 2.71, 1 Ni at 2.72", "distance_beyond_the_edge's_row_A": 2.32, "height_over_the_edge's_row_A": -0.03, "most_displaced_atom_of_the_slab": "Ir, by 0.11 Å", "adatom's_Bader_charge_e": -0.1, "adatom's_Hirshfeld_moment_muB": 0.0, "change_in_the_work_function_eV": -0.06, "atoms_around_the_adatom_A": "Ir 0.00 0.00 0.00; Ir 1.14 -2.20 -0.35; Ir -0.18 -1.01 -2.29; Ir 1.21 1.33 -1.78; Ir -1.52 1.30 -1.83; Ni -1.51 -2.23 -0.40; Ir 2.59 -0.99 -2.23; Ir -2.89 -0.98 -2.21; Ir -0.16 3.64 -1.47"}, "saddle along the step's foot": {"energy_over_the_terrace_site_eV": -0.132, "nearest_neighbours_A": "1 Ni at 2.31, 1 Ir at 2.44, 2 Ir at 2.64", "distance_beyond_the_edge's_row_A": 2.06, "height_over_the_edge's_row_A": -0.06, "most_displaced_atom_of_the_slab": "Ni, by 0.28 Å", "adatom's_Bader_charge_e": -0.12, "adatom's_Hirshfeld_moment_muB": 0.0, "change_in_the_work_function_eV": -0.08, "adatom's_rough_share_of_the_motion_along_the_path": 0.88, "atoms_around_the_adatom_A": "Ir 0.00 0.00 0.00; Ni 0.00 -2.30 -0.22; Ir 0.00 1.64 -1.80; Ir -1.36 -0.71 -2.14; Ir 1.36 -0.71 -2.14; Ir -2.63 -2.03 -0.26; Ir 2.63 -2.03 -0.26; Ir -2.73 1.61 -1.81; Ir 2.73 1.61 -1.81; Ir 0.00 -3.08 -2.63"}, "rearranged structure": {"energy_over_the_terrace_site_eV": -1.88, "nearest_neighbours_A": "1 Ni at 2.60, 1 Ir at 2.61, 1 Ir at 2.64, 1 Ir at 2.65, 1 Ir at 2.66, 2 Ir at 2.67, 1 Ir at 2.70", "distance_beyond_the_edge's_row_A": 0.07, "height_over_the_edge's_row_A": 0.02, "most_displaced_atom_of_the_slab": "Ni, by 2.68 Å, with its neighbours 1 Ir at 2.39, 1 Ir at 2.58, 2 Ir at 2.59, 1 Ir at 2.60 Å", "adatom's_Bader_charge_e": -0.11, "adatom's_Hirshfeld_moment_muB": 0.0, "change_in_the_work_function_eV": -0.04, "atoms_around_the_adatom_A": "Ir 0.00 0.00 0.00; Ni 1.35 2.21 0.24; Ir -0.01 -1.10 -2.36; Ir -1.38 1.27 -1.86; Ir 1.35 -2.26 -0.35; Ir 1.34 1.23 -1.94; Ir 2.67 0.00 -0.01; Ir -1.36 -2.27 -0.36; Ir -2.70 -0.05 -0.02; Ir 2.71 -1.10 -2.36; Ir -2.72 -1.09 -2.36; Ir -0.01 3.55 -1.50"}}, "clean_surface": {"work_function_eV": {"PBEsol": 5.36, "r²SCAN+rVV10": 5.33, "RPBE": 5.09}, "largest_Hirshfeld_moment_of_an_atom_muB": {"PBEsol": 0.0, "r²SCAN+rVV10": 0.79, "RPBE": 0.0}}, "free_atom": {"moment_muB": {"PBEsol": 3.0, "r²SCAN+rVV10": 3.0, "RPBE": 3.0}}, "notes_on_the_results": {"doubts": ["The search met a structure in which the atom has gone beneath the surface, or displaced or reacted with its atoms, and which is 0.84 eV lower in PBEsol. So any barriers are those of a metastable adatom. In PBEsol that structure is the exchange's end.", "The clean slab is magnetic in r²SCAN+rVV10 (up to 0.79 μB on an atom), but not in PBEsol and RPBE. That magnetism may be an error of the functional, which its values then carry."]}, "run_times": ["r²SCAN+rVV10 relaxation of a bulk metal in the DFT code (1 atoms): 12 s on 8 vCPUs (AMD EPYC).", "r²SCAN+rVV10 relaxation of a clean slab (96 atoms): 4,099 s on 16 vCPUs (Intel Xeon).", "PBEsol relaxation of a bulk metal in the DFT code (1 atoms): 8 s on 8 vCPUs (AMD EPYC).", "PBEsol relaxation of a clean slab, 2 runs (96 atoms): 158 to 676 s each on 16 vCPUs (AMD EPYC).", "search for sites and paths on the learned potential PET-OMat-S v1.0.0 (97 atoms): 540 s on 8 vCPUs (AMD EPYC).", "PBEsol single points that steer the search in the DFT code, 12 runs (97 atoms): 143 to 606 s each on 16 vCPUs (AMD EPYC, Intel Xeon).", "search for sites and paths on the learned potential PET-OMAD-S v1.0.0, corrected to the DFT points so far, 7 runs (97 atoms): 320 to 607 s each on 8 vCPUs (AMD EPYC, Intel Xeon).", "PBEsol points that settle a minimum, and its search for lower states, in the DFT code, 6 runs (97 atoms): 462 to 1,030 s each on 16 vCPUs (AMD EPYC, Intel Xeon).", "PBEsol points that settle a saddle, and its search for lower states, in the DFT code, 7 runs (97 atoms): 734 to 2,080 s each on 16 vCPUs (AMD EPYC, Intel Xeon).", "PBEsol single point of a clean slab, with the search for lower states, in the DFT code (96 atoms): 343 s on 16 vCPUs (AMD EPYC).", "PBEsol states of a free atom in the DFT code (1 atoms): 30 s on 8 vCPUs (AMD EPYC).", "PBEsol single points for the adatom's vibrations in the DFT code, 6 runs (97 atoms): 297 to 1,608 s each on 16 vCPUs (AMD EPYC, Intel Xeon, Intel Xeon 6975P-C).", "r²SCAN+rVV10 single point of a clean slab, with the search for lower states, in the DFT code (96 atoms): 107 s on one H100.", "r²SCAN+rVV10 states of a free atom in the DFT code (1 atoms): 242 s on 8 vCPUs (AMD EPYC).", "r²SCAN+rVV10 points that settle a minimum, and its search for lower states, in the DFT code, 3 runs (97 atoms): 2,832 to 14,527 s each on 32 vCPUs (AMD EPYC, Intel Xeon).", "r²SCAN+rVV10 points that settle a saddle, and its search for lower states, in the DFT code, 5 runs (97 atoms): 1,974 to 6,905 s each on 32 vCPUs (AMD EPYC, Intel Xeon).", "RPBE relaxation of a bulk metal in the DFT code (1 atoms): 9 s on 8 vCPUs (AMD EPYC).", "RPBE relaxation of a clean slab, 2 runs (96 atoms): 300 to 564 s each on 16 vCPUs (AMD EPYC).", "RPBE single point of a clean slab, with the search for lower states, in the DFT code (96 atoms): 729 s on 16 vCPUs (Intel Xeon).", "RPBE states of a free atom in the DFT code (1 atoms): 49 s on 8 vCPUs (AMD EPYC).", "RPBE points that settle a minimum, and its search for lower states, in the DFT code, 3 runs (97 atoms): 586 to 3,715 s each on 16 vCPUs (AMD EPYC, AMD EPYC 9755).", "RPBE points that settle a saddle, and its search for lower states, in the DFT code, 5 runs (97 atoms): 1,043 to 2,926 s each on 16 vCPUs (Intel Xeon).", "r²SCAN+rVV10 points that settle a saddle, and its search for lower states, in the DFT code (97 atoms): 164 s on one H100.", "RPBE points that settle a saddle, and its search for lower states, in the DFT code (97 atoms): 46 s on one H100.", "r²SCAN+rVV10 points that settle a minimum, and its search for lower states, in the DFT code, 2 runs (97 atoms): 141 to 253 s each on one H100.", "RPBE points that settle a minimum, and its search for lower states, in the DFT code, 2 runs (97 atoms): 39 to 42 s each on one H100."]}